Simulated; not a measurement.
{"series": "A free film of a compound in the phase monoclinic (P2₁/c) with (110) faces, 7 layers of cations thick, at its crystal's own lattice, bare", "what_changes": "the compound", "about": "These values are gathered from the members' own records, and the series may have further members that aren't given here. A pair of members is compared in the methods that have both. The methods disagree on it if two put it in opposite orders, each by more than any stated margin, and it's otherwise too close to tell if one is within that margin. Signs are counted likewise. A percentage is null where the mean size is within the margin. Agreement between methods doesn't show that they're right.", "quantities": [{"quantity": "the mean surface energy of its two faces, in J/m²", "methods_and_checks": ["Single points, in VASP unless another code is named, on r²SCAN+rVV10 structures that the learned potential PET-MAD searched, at 0 K with static nuclei. One-shot HSE06 is HSE06's energy and levels on r²SCAN+rVV10's orbitals, without self-consistency. r²SCAN+rVV10's bare surface energies, as means over Wulff shapes, against 17 measured on oxides, nearly all by calorimetry on powders: 28% off on average (our mark is 25%), and 7 are too large in size; the changes between them are 79% off (mark 50%), and 37 of 49 go the right way. This missed our marks. The measurements disagree too: monoclinic ZrO2 has 3.45 J/m² by its heat of solution (Radha et al., 2009), and 1.93 by that of adsorbing water (Drazin and Castro, 2015). r²SCAN+rVV10's shifts of the outer atoms, against 18 from diffraction on TiO2, Al2O3, MgO and ZnO: 64% off on average (our mark is 40%), and 12 are too large in size; 16 of 18 have the right sign. This missed our marks. A search with twice the effort, from another seed, found a lower form, by over 0.02 J/m², in 0 of 40 bare films that keep their phase. The largest gain was 0.00 J/m², or 0% of their mean surface energy. The records give the forms so found, but a film with no such start may have missed as much."], "members": [{"member": "HfO2", "note": "Its cut leaves two unlike faces.", "r²SCAN+rVV10": 2.087, "r²SCAN": 1.845, "PBEsol": 1.725, "LDA": 1.954, "one-shot HSE06": 1.705, "HSE06": 1.699}, {"member": "ZrO2", "note": "Its cut leaves two unlike faces.", "r²SCAN+rVV10": 1.884, "r²SCAN": 1.661, "PBEsol": 1.567, "LDA": 1.797, "one-shot HSE06": 1.561, "HSE06": 1.56}, {"member": "Hf0.5Zr0.5O2", "note": "Its cut leaves two unlike faces.", "r²SCAN+rVV10": 1.972, "r²SCAN": 1.739, "PBEsol": 1.637, "LDA": 1.867, "one-shot HSE06": 1.621, "HSE06": 1.617}], "agreement": {"margin": 0.02, "all methods": {"on_each_member's_sign": {"agree": 3, "disagree": 0}, "on_each_pair's_order": {"agree": 3, "disagree": 0}}, "r²SCAN against r²SCAN+rVV10": {"on_each_member's_sign": {"agree": 3, "disagree": 0}, "on_each_pair's_order": {"agree": 3, "disagree": 0}, "mean_difference": -0.233, "mean_absolute_difference_as_percent_of_the_mean_size": 11.7, "mean_absolute_difference_in_changes_between_members_as_percent_of_their_mean_size": 9.4}, "PBEsol against r²SCAN+rVV10": {"on_each_member's_sign": {"agree": 3, "disagree": 0}, "on_each_pair's_order": {"agree": 3, "disagree": 0}, "mean_difference": -0.338, "mean_absolute_difference_as_percent_of_the_mean_size": 17.1, "mean_absolute_difference_in_changes_between_members_as_percent_of_their_mean_size": 22.2}, "LDA against r²SCAN+rVV10": {"on_each_member's_sign": {"agree": 3, "disagree": 0}, "on_each_pair's_order": {"agree": 3, "disagree": 0}, "mean_difference": -0.108, "mean_absolute_difference_as_percent_of_the_mean_size": 5.5, "mean_absolute_difference_in_changes_between_members_as_percent_of_their_mean_size": 22.7}, "one-shot HSE06 against r²SCAN+rVV10": {"on_each_member's_sign": {"agree": 3, "disagree": 0}, "on_each_pair's_order": {"agree": 3, "disagree": 0}, "mean_difference": -0.352, "mean_absolute_difference_as_percent_of_the_mean_size": 17.8, "mean_absolute_difference_in_changes_between_members_as_percent_of_their_mean_size": 29.1}, "HSE06 against r²SCAN+rVV10": {"on_each_member's_sign": {"agree": 3, "disagree": 0}, "on_each_pair's_order": {"agree": 3, "disagree": 0}, "mean_difference": -0.356, "mean_absolute_difference_as_percent_of_the_mean_size": 18.0, "mean_absolute_difference_in_changes_between_members_as_percent_of_their_mean_size": 31.5}}}, {"quantity": "the film's energy over the compound's usual crystal, in meV per cation", "methods_and_checks": ["Single points, in VASP unless another code is named, on r²SCAN+rVV10 structures that the learned potential PET-MAD searched, at 0 K with static nuclei. One-shot HSE06 is HSE06's energy and levels on r²SCAN+rVV10's orbitals, without self-consistency. r²SCAN+rVV10's bare surface energies, as means over Wulff shapes, against 17 measured on oxides, nearly all by calorimetry on powders: 28% off on average (our mark is 25%), and 7 are too large in size; the changes between them are 79% off (mark 50%), and 37 of 49 go the right way. This missed our marks. The measurements disagree too: monoclinic ZrO2 has 3.45 J/m² by its heat of solution (Radha et al., 2009), and 1.93 by that of adsorbing water (Drazin and Castro, 2015). r²SCAN+rVV10's shifts of the outer atoms, against 18 from diffraction on TiO2, Al2O3, MgO and ZnO: 64% off on average (our mark is 40%), and 12 are too large in size; 16 of 18 have the right sign. This missed our marks. A search with twice the effort, from another seed, found a lower form, by over 0.02 J/m², in 0 of 40 bare films that keep their phase. The largest gain was 0.00 J/m², or 0% of their mean surface energy. The records give the forms so found, but a film with no such start may have missed as much."], "members": [{"member": "HfO2", "note": "Its cut leaves two unlike faces.", "r²SCAN+rVV10": 704.9, "r²SCAN": 623.1, "PBEsol": 582.5, "LDA": 660.0, "one-shot HSE06": 575.6, "HSE06": 573.7}, {"member": "ZrO2", "note": "Its cut leaves two unlike faces.", "r²SCAN+rVV10": 647.3, "r²SCAN": 570.7, "PBEsol": 538.4, "LDA": 617.3, "one-shot HSE06": 536.4, "HSE06": 535.9}, {"member": "Hf0.5Zr0.5O2", "note": "Its cut leaves two unlike faces.", "r²SCAN+rVV10": 671.9, "r²SCAN": 592.5, "PBEsol": 557.7, "LDA": 636.2, "one-shot HSE06": 552.1, "HSE06": 550.9}], "agreement": {"margin": 3.0, "all methods": {"on_each_member's_sign": {"agree": 3, "disagree": 0}, "on_each_pair's_order": {"agree": 3, "disagree": 0}}, "r²SCAN against r²SCAN+rVV10": {"on_each_member's_sign": {"agree": 3, "disagree": 0}, "on_each_pair's_order": {"agree": 3, "disagree": 0}, "mean_difference": -79.3, "mean_absolute_difference_as_percent_of_the_mean_size": 11.7, "mean_absolute_difference_in_changes_between_members_as_percent_of_their_mean_size": 9.0}, "PBEsol against r²SCAN+rVV10": {"on_each_member's_sign": {"agree": 3, "disagree": 0}, "on_each_pair's_order": {"agree": 3, "disagree": 0}, "mean_difference": -115.0, "mean_absolute_difference_as_percent_of_the_mean_size": 17.1, "mean_absolute_difference_in_changes_between_members_as_percent_of_their_mean_size": 23.4}, "LDA against r²SCAN+rVV10": {"on_each_member's_sign": {"agree": 3, "disagree": 0}, "on_each_pair's_order": {"agree": 3, "disagree": 0}, "mean_difference": -36.9, "mean_absolute_difference_as_percent_of_the_mean_size": 5.5, "mean_absolute_difference_in_changes_between_members_as_percent_of_their_mean_size": 25.9}, "one-shot HSE06 against r²SCAN+rVV10": {"on_each_member's_sign": {"agree": 3, "disagree": 0}, "on_each_pair's_order": {"agree": 3, "disagree": 0}, "mean_difference": -120.0, "mean_absolute_difference_as_percent_of_the_mean_size": 17.8, "mean_absolute_difference_in_changes_between_members_as_percent_of_their_mean_size": 31.9}, "HSE06 against r²SCAN+rVV10": {"on_each_member's_sign": {"agree": 3, "disagree": 0}, "on_each_pair's_order": {"agree": 3, "disagree": 0}, "mean_difference": -121.0, "mean_absolute_difference_as_percent_of_the_mean_size": 18.0, "mean_absolute_difference_in_changes_between_members_as_percent_of_their_mean_size": 34.4}}}, {"quantity": "the film's gap, in eV", "methods_and_checks": ["Single points, in VASP unless another code is named, on r²SCAN+rVV10 structures that the learned potential PET-MAD searched, at 0 K with static nuclei. One-shot HSE06 is HSE06's energy and levels on r²SCAN+rVV10's orbitals, without self-consistency. The crystals' ionisation energies in HSE06, one-shot or self-consistent, against 9 from photoemission on oxides and GaN: 7% off on average (our mark is 10%), and 3 are too large in size; the changes between them are 71% off (mark 50%), and 24 of 27 go the right way. This missed our marks. A search with twice the effort, from another seed, found a lower form, by over 0.02 J/m², in 0 of 40 bare films that keep their phase. The largest gain was 0.00 J/m², or 0% of their mean surface energy. The records give the forms so found, but a film with no such start may have missed as much. One-shot gaps are wider than self-consistent ones by 10% in TiO2, 32% in CeO2, and within 5% of them in our other compounds that had both."], "members": [{"member": "HfO2", "note": "Its cut leaves two unlike faces.", "r²SCAN+rVV10": 3.9, "one-shot HSE06": 4.93, "HSE06": 4.79}, {"member": "ZrO2", "note": "Its cut leaves two unlike faces.", "r²SCAN+rVV10": 3.81, "one-shot HSE06": 4.96, "HSE06": 4.82}, {"member": "Hf0.5Zr0.5O2", "note": "Its cut leaves two unlike faces.", "r²SCAN+rVV10": 3.82, "one-shot HSE06": 4.94, "HSE06": 4.8}], "agreement": {"margin": 0.05, "all methods": {"on_each_member's_sign": {"agree": 3, "disagree": 0}, "on_each_pair's_order": {"agree": 0, "disagree": 0, "too_close_to_tell": 3}}, "one-shot HSE06 against r²SCAN+rVV10": {"on_each_member's_sign": {"agree": 3, "disagree": 0}, "on_each_pair's_order": {"agree": 0, "disagree": 0, "too_close_to_tell": 3}, "mean_difference": 1.1, "mean_absolute_difference_as_percent_of_the_mean_size": 28.6, "mean_absolute_difference_in_changes_between_members_as_percent_of_their_mean_size": 133.3}, "HSE06 against r²SCAN+rVV10": {"on_each_member's_sign": {"agree": 3, "disagree": 0}, "on_each_pair's_order": {"agree": 0, "disagree": 0, "too_close_to_tell": 3}, "mean_difference": 0.96, "mean_absolute_difference_as_percent_of_the_mean_size": 25.0, "mean_absolute_difference_in_changes_between_members_as_percent_of_their_mean_size": 133.3}}}, {"quantity": "the crystal's ionisation energy through the film's faces, as their mean, in eV", "methods_and_checks": ["Single points, in VASP unless another code is named, on r²SCAN+rVV10 structures that the learned potential PET-MAD searched, at 0 K with static nuclei. One-shot HSE06 is HSE06's energy and levels on r²SCAN+rVV10's orbitals, without self-consistency. The crystals' ionisation energies in HSE06, one-shot or self-consistent, against 9 from photoemission on oxides and GaN: 7% off on average (our mark is 10%), and 3 are too large in size; the changes between them are 71% off (mark 50%), and 24 of 27 go the right way. This missed our marks. A search with twice the effort, from another seed, found a lower form, by over 0.02 J/m², in 0 of 40 bare films that keep their phase. The largest gain was 0.00 J/m², or 0% of their mean surface energy. The records give the forms so found, but a film with no such start may have missed as much. One-shot gaps are wider than self-consistent ones by 10% in TiO2, 32% in CeO2, and within 5% of them in our other compounds that had both."], "members": [{"member": "HfO2", "note": "Its cut leaves two unlike faces.", "r²SCAN+rVV10": 6.24, "one-shot HSE06": 6.98, "HSE06": 6.9}, {"member": "ZrO2", "note": "Its cut leaves two unlike faces.", "r²SCAN+rVV10": 6.15, "one-shot HSE06": 6.88, "HSE06": 6.8}, {"member": "Hf0.5Zr0.5O2", "note": "Its cut leaves two unlike faces.", "r²SCAN+rVV10": 6.21, "one-shot HSE06": 6.94, "HSE06": 6.87}], "agreement": {"margin": 0.05, "all methods": {"on_each_member's_sign": {"agree": 3, "disagree": 0}, "on_each_pair's_order": {"agree": 2, "disagree": 0, "too_close_to_tell": 1}}, "one-shot HSE06 against r²SCAN+rVV10": {"on_each_member's_sign": {"agree": 3, "disagree": 0}, "on_each_pair's_order": {"agree": 2, "disagree": 0, "too_close_to_tell": 1}, "mean_difference": 0.733, "mean_absolute_difference_as_percent_of_the_mean_size": 11.8, "mean_absolute_difference_in_changes_between_members_as_percent_of_their_mean_size": 11.1}, "HSE06 against r²SCAN+rVV10": {"on_each_member's_sign": {"agree": 3, "disagree": 0}, "on_each_pair's_order": {"agree": 2, "disagree": 0, "too_close_to_tell": 1}, "mean_difference": 0.657, "mean_absolute_difference_as_percent_of_the_mean_size": 10.6, "mean_absolute_difference_in_changes_between_members_as_percent_of_their_mean_size": 11.1}}}, {"quantity": "the mean surface stress, in N/m", "methods_and_checks": ["Single points, in VASP unless another code is named, on r²SCAN+rVV10 structures that the learned potential PET-MAD searched, at 0 K with static nuclei. One-shot HSE06 is HSE06's energy and levels on r²SCAN+rVV10's orbitals, without self-consistency. It hasn't been checked against measurements. A search with twice the effort, from another seed, found a lower form, by over 0.02 J/m², in 0 of 40 bare films that keep their phase. The largest gain was 0.00 J/m², or 0% of their mean surface energy. The records give the forms so found, but a film with no such start may have missed as much."], "members": [{"member": "HfO2", "note": "Its cut leaves two unlike faces.", "r²SCAN+rVV10": 1.96}, {"member": "ZrO2", "note": "Its cut leaves two unlike faces.", "r²SCAN+rVV10": 1.78}, {"member": "Hf0.5Zr0.5O2", "note": "Its cut leaves two unlike faces.", "r²SCAN+rVV10": 1.84}]}]}